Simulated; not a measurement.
{"formula": "Pd3VTe4", "space_group": "P-43m", "property": "magnetocrystalline anisotropy and orbital moments", "method": {"name": "r²SCAN with spin–orbit coupling, by second variation with a local stand-in for r²SCAN's exchange–correlation kernel in the spins' response", "program": "dft", "known_error": "On 20 ferromagnetic metals in our tests, given their measured structures and orders, it had the measured easy direction for 15 and the anisotropy constant within a factor of two for 10, but another order can reverse its sign."}, "notes": ["The finest k-mesh has 5,400 points, with 122 empty bands and a smearing of 0.1 eV.", "By its cubic symmetry the crystal has no anisotropy of second order.", "The remaining notes are on the crystal's structure and ground state.", "r²SCAN+rVV10 can give a metal moments that are too large, or that the real one lacks, and can choose the wrong order."], "caution": "Some of these results are doubtful; see the notes after them.", "structure": {"cell": {"a": 5.959}, "sites": [["Pd", "3c", 0, 0.5, 0.5], ["V", "1b", 0.5, 0.5, 0.5], ["Te", "4e", 0.2446, 0.2446, 0.2446]], "relaxed_in": "r²SCAN+rVV10", "starting_structure": "a calculated one, made by putting other elements into a structure from the Materials Project or the Crystallography Open Database and relaxing it with the learned potential PET-OMat"}, "values": {"anisotropy_constant_MJ_per_m3": null}, "ground_state": {"method": "r²SCAN+rVV10", "program": "dft", "energy_above_hull_meV_per_atom": 137, "magnetic_order": "ferromagnetic"}, "notes_on_the_results": {"notes": ["The cell in which it was calculated lacks the crystal's cubic symmetry, so the constant below is only that cell's error, and isn't given as a value.", "Spin–orbit coupling is added to the collinear state by second variation. In r²SCAN the spin moments within atomic spheres are Pd 0.04, V 1.37 μB. The net spin moment gives μ₀M = 0.09 T.", "The easy axis comes out as [1 −1 1]. Spins at right angles to it, along [110], cost 0.0003 meV per magnetic atom more, so K = 0.0002 MJ/m³, to within about 0.0261 from the k-points and their smearing. K is too near its error, so which direction is easier isn't settled. The order has less symmetry than the crystal, and these directions are for one of its domains.", "In meV per magnetic atom, the energy along [110] less that along [1 −1 1] is made of +0.0002 from spin–orbit coupling in second variation and +0.0000 from the dipolar fields of every atom's moment (without a sample's shape). Half the change in each element's spin–orbit energy is Pd +0.0005, V +0.0000, Te +0.0021. That splits what two elements cause together equally between them, and would add up to the first part if second order were exact. Here the shares add up to +0.0026, which is far from it, so they are at best a rough guide to which element causes the anisotropy.", "Orbital moments within atomic spheres, in second variation, with the spins along [1 −1 1] and then along [110], and positive where parallel to the atom's spin: V −0.030 and −0.030 μB.", "The anisotropy field 2|K|/M would be 0.0058 T and the hardness 0.18, but no field, magnetic hardness or energy product is given as a value, since K's sign isn't settled.", "The elements' parts add up to far more than the first part, as second order isn't enough, so second variation may be far off a self-consistent result."]}, "run_times": {"this_property": ["r²SCAN single point with force-theorem magnetic anisotropy (8 atoms, 200 k-points, spin-polarised): 3.3 min on 4 vCPUs (AMD EPYC).", "r²SCAN single point with force-theorem magnetic anisotropy, 2 runs (8 atoms, 200 k-points, spin-polarised): 2.9 min (1,600-point k-mesh for the non-self-consistent bands) and 7.0 min (5,400-point k-mesh for the non-self-consistent bands) on 16 vCPUs (AMD EPYC).", "pymatgen, Ewald sums of magnetic dipoles: 1 s on 4 vCPUs (AMD EPYC).", "Together these used 2.9 vCPU-hours."]}}